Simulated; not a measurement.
{"formula": "Lu3NiGa5", "space_group": "P-62m", "property": "phonon-limited electrical resistivity", "method": {"name": "Harmonic phonons and their coupling to the electrons by linear response in r²SCAN, without spin–orbit coupling, and then the Boltzmann equation, whose result our own script scales to the converged plasma energy", "program": "dft", "known_error": "In our tests it gave 0.35 to 1.6 times the measured resistivities of 37 compounds, and typically 0.85 times."}, "notes": ["The mesh of phonons stands for a supercell 12 Å wide. The electrons' smearing of 0.4 eV, with which the phonons were calculated, can hide a weak charge-density wave. For the sums over the Fermi surface, the phonons and their coupling were interpolated onto a much denser mesh.", "The resistivity that is given without an axis is the inverse of the conductivity's mean over directions, the mean free path is a mean too, and the plasma energy a root mean square.", "In our tests on 20 superconductors, λ in r²SCAN was typically 1.5 times the value inferred from experiment."], "caution": "Some of these results are doubtful; see the notes after them.", "values": {"resistivity_300K_microohm_cm": 28, "resistivity_by_axis_300K_microohm_cm": {"a": 29, "c": 25}, "resistivity_rise_300K_percent_per_K": 0.36, "resistivity_77K_microohm_cm": 4.5, "resistivity_of_8nm_wire_along_best_of_three_axes_300K_microohm_cm": 42, "current_weighted_mean_free_path_300K_nm": 11, "drude_lifetime_300K_fs": 19, "electronic_thermal_conductivity_by_wiedemann_franz_300K_W_per_m_K": 26, "plasma_energy_eV": 3.0, "plasma_energy_by_axis_eV": {"a": 3.0, "c": 3.1}, "root_mean_square_fermi_speed_1e6_m_per_s": 0.51, "states_of_both_spins_at_fermi_level_per_eV_per_atom": 0.25, "electron_phonon_coupling_lambda": 0.22, "transport_electron_phonon_coupling": 0.22, "phonon_energy_below_which_half_of_the_transport_coupling_lies_meV": 16, "phonon_energy_below_which_half_of_the_resistivity_at_77K_lies_meV": 14}, "structure": {"cell": {"a": 6.722, "c": 4.126}, "sites": [["Lu", "3f", 0.408, 0, 0], ["Ni", "1a", 0, 0, 0], ["Ga", "2d", "1/3", "2/3", 0.5], ["Ga", "3g", 0.764, 0, 0.5]], "relaxed_in": "r²SCAN", "starting_structure": "a calculated one from the Materials Project"}, "ground_state": {"method": "r²SCAN", "program": "dft", "energy_above_hull_meV_per_atom": 0, "magnetic_order": "none"}, "notes_on_the_results": {"notes": ["In μΩ cm, the resistivity is 1207 times the transport coupling, λ_tr, over the square of the plasma energy in eV, times 0.96 for how fully 300 K excites the phonons, and times 0.99 for the rest: the current favours the states that scatter least, and the bands change within kT of the Fermi level. The rise with temperature and the value at 77 K are by Ziman's formula, which at 77 K lay 10 to 80% above the full Boltzmann equation in our tests.", "The wire is a square one along c, the best of three directions at right angles, whose walls scatter every electron diffusely. Wires in other directions may differ: in our two tests on cubic metals, they gave up to 7% more in NiAl, and about twice as much in ReO₃.", "The mean free path isn't scaled to the converged plasma energy, and its convergence with the mesh for the Fermi surface wasn't checked. With an eighth of the points on the mesh for the Fermi surface, the resistivity comes out within 1%, and the wire's differs by under 1%. The full mesh's density of states is within 3% of the converged one. The phonons' own mesh wasn't refined. At q = (0, 0, 0.5) and q = (0.5, 0, 0.5) in the reciprocal axes of the cell that is given, where a distortion would double the primitive cell, the phonons are merely interpolated, so an instability there could be missed."]}, "run_times": {"this_property": ["r²SCAN single point, 2 runs (9 atoms): 14 s (96 k-points) and 53 s (768 k-points) on 4 vCPUs (Intel Xeon).", "r²SCAN relaxation (9 atoms, 324 k-points, 4 steps): 43 s on 4 vCPUs (Intel Xeon).", "r²SCAN DFPT electron–phonon coupling with its ground state, Boltzmann resistivity and Eliashberg equations (9 atoms, 324 k-points, 12-point q-mesh, 6,144-point fine k- and q-mesh): 15 min on 60 vCPUs (Intel Xeon).", "Together these used 15 vCPU-hours."]}}